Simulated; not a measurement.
{"formula": "HfRh", "space_group": "Pm-3m", "property": "optical response and colour of a metal", "method": {"name": "r²SCAN", "program": "dft", "known_error": "In our tests on 21 metals, its reflectance near 633 nm missed the measured one by 4 percentage points in the median, but by 19 to 28 in copper, TiN and AuAl₂, and in an earlier test by 38 in VN."}, "notes": ["The spectrum is that of independent particles, without local fields or spin–orbit coupling. The free electrons' damping isn't calculated, but taken as 0.1 eV. The transitions between bands are smeared by 0.1 eV, and their lifetimes, which would smooth peaks and dips, are left out.", "A reflectance is a flat surface's at normal incidence, and the colour is that of its mirror reflection in daylight. They and ε are means over polarisations. The film is free-standing and has that mean ε, and the sunlight is AM1.5G. The sphere is far smaller than the wavelength, and a value for a range is a mean over photon energy. The dip is the lowest clear local minimum from 390 to 750 nm, and its place is only rough.", "The lowest plasmon is taken as the first energy at which ε₁ rises through zero with an ε₂ under 2, or under 5 if that zero is sharp. The strongest peak of energy loss can lie far higher. Over 8 eV ε₁ often grazes zero, so the plasmon can be many eV wide, and another zero could have counted. Its energy hasn't been tested against measurement.", "The remaining notes are on the crystal's structure and ground state.", "A real form can lie above another if it is made at high pressure or temperature. DFT can also misrank two forms, as r²SCAN puts rutile above anatase, and hcp Co above bcc."], "structure": {"cell": {"a": 3.254}, "sites": [["Hf", "1a", 0, 0, 0], ["Rh", "1b", 0.5, 0.5, 0.5]], "relaxed_in": "r²SCAN", "starting_structure": "a measured one from the Crystallography Open Database"}, "values": {"unscreened_plasma_energy_of_free_electrons_eV": 7.09, "lowest_plasmon_eV": 12.24, "interband_onset_eV": null, "reflectance_percent": {"450 nm": 30, "550 nm": 27, "633 nm": 60, "650 nm": 64}, "permittivity_at_633_nm": {"ε1": -5.5, "ε2": 5.7}, "dip_in_reflectance": {"wavelength_nm": 530, "reflectance_percent": 25}, "interband_ε2": {"0.5 eV": 27, "0.75 eV": 19, "1 eV": 8.6, "1.25 eV": 10, "1.5 eV": 10, "2 eV": 4.8, "3 eV": 7.7, "5 eV": 13}, "plasmonic_quality_−ε1/ε2_at_633_nm": 0.95, "colour_CIELAB": {"L*": 65, "a*": 24, "b*": 7, "C*": 25}, "sunlight_absorbed_by_an_opaque_piece_percent": 38, "daylight_through_a_10_nm_film_percent": 59, "absorption_of_a_small_sphere_in_water_um2_per_um3": {"400 to 700 nm": 22, "700 to 1350 nm": 5.7}, "mean_interband_ε2_from_800_to_2500_nm": 14}, "ground_state": {"method": "r²SCAN", "program": "dft", "energy_above_hull_meV_per_atom": 71, "magnetic_order": "none"}, "notes_on_the_results": {"notes": ["The mean ε₁ first rises through zero at 2.21 eV, but with an ε₂ of 4.8 that is too damped to count as a plasmon. With such a loss a zero counts only if its width is under a fifth of its energy, and this one's width is 0.50 eV. The lowest zero that is sharp, or has little loss, is the plasmon at 12.24 eV.", "Up to 8 eV, the mean ε₂ of the transitions between bands has local peaks of 13 at 1.4 eV, 20 at 4.4 eV and 12 at 6.3 eV. It is already over 1 at 0.3 eV, the lowest energy that is looked at, so no onset is given. A clear window, in which it stays under 1 just above the plasmon, is looked for only where the plasmon lies under 5 eV.", "Between 0.5 and 5 eV, a small sphere of it in water absorbs with its most prominent peak at 2.08 eV, where its cross-section for each volume is 44 μm² per μm³ and ε is −2.7 + 4.9i. The sphere's plasmon needs ε₁ near −3.5 and a small ε₂.", "The remaining notes are on the crystal's structure and ground state.", "The crystal lies 71 meV per atom above another structure of this formula, one built by analogy with a form of ZrRh, in space group Cmcm."]}, "run_times": {"this_property": ["r²SCAN single point with independent-particle optics (2 atoms, 13×13×13 k-mesh, 22 empty bands): 26 s on 4 vCPUs (AMD EPYC)."]}}